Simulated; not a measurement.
{"step": "Ni(tmeda)Cl* + Al(CH3)2Cl2* → Ni(tmeda)(CH3)Cl* + Al(CH3)Cl2*", "abbreviations": {"tmeda": "tetramethylethylenediamine, C6H16N2"}, "face": "Ni₂Al₃(10-11)", "about": "Part of a network of reactions for the thermal atomic layer deposition of Ni2Al3 on itself. The slab was cut from the crystal at rev-vdW-DF2's lattice (a = 4.023, c = 4.895 Å), and is 8.5 Å thick, with its lowest 56% of atoms held and Al outermost. In rev-vdW-DF2 it had the lowest surface energy of 27 endings of 9 low-index faces that aren't polar, each in its smallest cell, at chemical potentials midway between those of the film's equilibria with its two neighbouring solids. In rev-vdW-DF2's tests of this slab with Cl, CO and an adatom, a finer k-mesh than the energies' moved an energy of adsorption by up to 0.01 eV (0.9%), a wider cell (where the site was the same) by 0.01 eV (0.9%), and more held layers by 0.04 eV (2.9%), where the percentages are of those energies' mean size.", "method": "Plane-wave PAW DFT in our DFT code. rev-vdW-DF2 made the structures and vibrations, from starts that learned potentials proposed, and r²SCAN+rVV10, optB88-vdW and RPBE are single points on those structures. optB88-vdW is close kin to rev-vdW-DF2, so their agreement shows little, and RPBE has no dispersion, so it binds large fragments too weakly. A star marks what is adsorbed. Each fragment is alone in its cell on a clean face, where a film that grows is crowded and rough. Energies are electronic, with no zero-point energy unless they say so. The slab is Al96Ni48, with its lowest 80 atoms held, in a cell of 1.93 nm² by 27.5 Å, with a dipole correction. Its k-mesh is 2×2 shifted for structures and 3×3 for energies, which are extrapolated from a Gaussian smearing of 0.2 eV. Each energy had a search for lower electronic states. rev-vdW-DF2's also tested for a magnet, and the other methods have spin only where it found one. Wavenumbers are with the slab held still, so by the reduced mass the stretch of a bond to one of its atoms is too low, by up to about half where that atom is much the lighter. Reactants and products are each at their lowest found, and apart, from runs that aren't among those timed here. Atoms count as bonded within 1.22 times the sum of their covalent radii plus 0.1 Å, and hollows of different stacking aren't told apart.", "search": "The learned potential PET-MAD began 36 scans and 80 guesses with the bonds half made, and refined the lowest, which it also tried at 24 other places. Another learned potential climbed from 32 copies of the lowest tops. A second search began from a low pose of Ni(tmeda)Cl* that DFT had relaxed. DFT tried 1 of the lowest paths, and a lower one may exist. Moves between sites and conformers are taken to be faster than the step. One calculator jumped between all these structures, which is the likely cause of any warning on its trajectory's energy.", "known_errors": ["Against 15 barriers of small molecules on Ru, Rh, Ir and NiAl, derived from measurements (three are those of functionals that match molecular beams, one of them RPBE), the mean absolute error was 0.41 eV (46% of the mean size) in rev-vdW-DF2, 0.50 (55%) in r²SCAN+rVV10, 0.35 (39%) in optB88-vdW and 0.16 (18%) in RPBE. On average rev-vdW-DF2 put the 7 from the gas 0.56 eV (77%) too low, the 5 splittings on the surface 0.29 eV (31%) too low and the 3 recombinations 0.28 eV (22%) too high. In rev-vdW-DF2, 29 differences between them of over 0.2 eV (0.87 on average) were 58% off, and 86% had the right sign. So rev-vdW-DF2 missed our pass mark (0.2 eV and 25%, with differences under 50% off and 85% right in sign). RPBE met it. Trends between faces are barely tested. No measured case had a halogen, a precursor or a large ligand, or was on Mo or a silicide.", "In all 26 whole reactions that were checked against tabulated enthalpies (of metal halides, carbonyls and RuO₄), all four methods put the way from the gaseous precursor to the film too far uphill, by a mean 1.6 to 1.9 eV a molecule (47% to 57% of the mean size). Their spread doesn't show this error, and how it's shared among the steps is unknown.", "A random 162 steps were searched again on PET-MAD alone, about three times as hard and from another seed. In rev-vdW-DF2 its top was over 0.1 eV lower (about 14% of a typical barrier) in 24, and that much higher in 11. Only 10 of the lower ones were converged saddles that lead to the products, and those were at most 0.5 eV lower.", "As a test of the program alone, VASP made r²SCAN+rVV10 single points on the same structures for 1099 steps of smaller fragments without spin. Its barriers differed from our DFT code's by a mean 0.004 eV (0.6% of their mean size), and by at most 0.03."], "outcome": "The top is a saddle that was converged on DFT's forces, with a negative curvature along its mode. DFT relaxations from its two sides gave the structures before and after it. Those could stop at 0.05 eV/Å, so either may be a shelf and no true minimum.", "top_above_the_reactants_eV": {"r²SCAN+rVV10": 1.74, "optB88-vdW": 1.68, "RPBE": 2.24}, "reaction_energy_eV": {"rev-vdW-DF2": 0.06, "r²SCAN+rVV10": 0.1, "optB88-vdW": 0.07, "RPBE": 0.33, "range": "0.27 eV, 193% of their mean size (0.04 eV without RPBE)", "signs": "agree"}, "rates": {"about": "By transition-state theory, at kT/h over the highest in free energy of the top and the two sides, with no tunnelling, diffusion or count of equivalent paths. Where two fragments meet, a constant is per site, and is to be multiplied by both coverages. The adsorbate's atoms vibrate harmonically on a rigid slab, with imaginary modes and those under 50 cm⁻¹ raised to that, which understates the entropy of what is loosely bound.", "°C": [200, 300, 400], "forward": {"rev-vdW-DF2_zero_point_change_to_the_top_eV": -0.04, "rev-vdW-DF2_prefactor_over_the_top_at_300_°C_per_s": "5.1e+11", "log10_rate_constant_per_s": {"rev-vdW-DF2": [-5.4, -2.4, -0.3], "r²SCAN+rVV10": [-6.5, -3.3, -1.0], "optB88-vdW": [-5.8, -2.7, -0.5], "RPBE": [-11.7, -7.6, -4.7], "range": [6.3, 5.2, 4.4], "range_without_RPBE": [1.1, 0.9, 0.7]}}, "backward": {"rev-vdW-DF2_zero_point_change_to_the_top_eV": -0.02, "rev-vdW-DF2_prefactor_over_the_top_at_300_°C_per_s": "4.4e+12", "log10_rate_constant_per_s": {"rev-vdW-DF2": [-4.1, -1.1, 0.9], "r²SCAN+rVV10": [-4.7, -1.6, 0.5], "optB88-vdW": [-4.3, -1.3, 0.8], "RPBE": [-7.4, -3.9, -1.4], "range": [3.3, 2.8, 2.3], "range_without_RPBE": [0.6, 0.5, 0.4]}}}, "in_rev-vdW-DF2": {"apart": {"Ni(tmeda)Cl*": "Ni to 4 Al; N to 1 Al; Cl to 1 Al", "Al(CH3)2Cl2*": "Cl to 1 Al (×2)", "Al(CH3)Cl2*": "Al to 1 Al; Cl to 1 Al (×2)", "Ni(tmeda)(CH3)Cl*": "Ni to 4 Al; C to 1 Al; N to 1 Al; Cl to 1 Al"}, "along_the_path": {"before": {"eV_against_the_top_on_the_structures_mesh": -1.14, "parting_Al27–C32_Å": 1.96, "forming_Ni1–C32_Å": 5.34, "bonded": "Ni to 4 Al; N to 1 Al; Cl to 1 Al (×3)"}, "top": {"eV_against_the_top_on_the_structures_mesh": 0.0, "parting_Al27–C32_Å": 2.5, "forming_Ni1–C32_Å": 2.68, "bonded": "Ni to 4 Al; N to 1 Al; Cl to 1 Al (×3); Al to 1 Al; C to 1 Al"}, "after": {"eV_against_the_top_on_the_structures_mesh": -0.68, "parting_Al27–C32_Å": 4.17, "forming_Ni1–C32_Å": 2.05, "bonded": "Ni to 4 Al; N to 1 Al; Cl to 1 Al (×3); Al to 1 Al; C to 1 Al"}}, "at_the_top": {"bonds_to_the_slab_Å": {"Ni1–Al(s)": [2.34, 2.42, 2.45, 2.57], "N6–Al(s)": [2.25], "Cl26–Al(s)": [2.4], "Al27–Al(s)": [2.62], "C32–Al(s)": [2.12], "Cl36–Al(s)": [2.33], "Cl37–Al(s)": [2.37]}, "own_bonds_Å": {"C2–N6": 1.48, "N6–C7": 1.48, "N6–C11": 1.48, "C11–C14": 1.52, "Ni1–N17": 2.28, "C14–N17": 1.5, "N17–C18": 1.48, "N17–C22": 1.48, "Ni1–Cl26": 2.54, "Al27–C28": 1.98, "Al27–C32": 2.5, "Al27–H35": 2.0, "Al27–Cl36": 2.5, "Al27–Cl37": 2.55}, "bader_charge_e": -3.95, "bader_charges_e": {"Ni1": -1.19, "C2": 0.28, "N6": -1.1, "C7": 0.29, "C11": 0.26, "C14": 0.29, "N17": -0.92, "C18": 0.3, "C22": 0.3, "Cl26": -0.76, "Al27": 1.35, "C28": -0.68, "C32": -0.74, "Cl36": -0.88, "Cl37": -0.88}, "work_function_eV": {"clean": 3.88, "with_it": 3.38}, "largest_move_of_a_slab_atom_Å": 0.47, "wavenumbers_cm-1": "144i 59 62 62 69 70 75 88 92 102 119 122 130 134 138 140 153 156 168 174 181 186 193 196 208 214 220 224 241 263 272 279 289 294 307 319 367 384 418 433 442 480 544 585 602 642 651 675 782 804 835 968 986 998 1009 1034 1053 1070 1081 1105 1149 1163 1166 1193 1219 1231 1235 1258 1313 1324 1348 1363 1385 1390 1397 1399 1406 1412 1414 1417 1420 1426 1430 1433 1438 1440 1448 1452 1454 2804 2831 2872 2878 2891 2896 2914 2918 2925 2942 2978 2980 2985 2989 3000 3003 3010 3014 3015 3018 3020 3046", "structure_Å": "Ni1 0.00 0.00 1.59; C2 -4.51 -0.92 2.90; H3 -5.52 -1.24 2.61; H4 -4.42 -0.95 3.99; H5 -3.76 -1.60 2.47; N6 -4.28 0.45 2.38; C7 -5.20 1.38 3.08; H8 -6.24 1.09 2.87; H9 -5.03 1.34 4.17; H10 -5.04 2.41 2.72; C11 -2.87 0.88 2.52; H12 -2.31 0.24 1.82; H13 -2.83 1.92 2.15; C14 -2.09 0.75 3.82; H15 -2.16 -0.28 4.20; H16 -2.44 1.44 4.61; N17 -0.65 1.02 3.51; C18 0.16 0.51 4.63; H19 0.04 -0.58 4.71; H20 -0.14 0.98 5.59; H21 1.22 0.74 4.45; C22 -0.42 2.48 3.39; H23 -0.69 3.00 4.33; H24 0.64 2.65 3.18; H25 -1.00 2.90 2.56; Cl26 -1.12 -2.11 2.46; Al27 4.17 -2.78 2.43; C28 4.73 -3.15 4.29; H29 4.09 -2.68 5.05; H30 4.72 -4.24 4.47; H31 5.76 -2.79 4.45; C32 2.23 -1.21 2.45; H33 2.43 -0.13 2.60; H34 1.20 -1.46 2.78; H35 2.77 -1.66 3.32; Cl36 2.21 -4.32 2.40; Cl37 5.15 -0.42 2.36; Al(s) -0.88 -1.74 0.10; Al(s) 1.23 1.42 0.06; Al(s) -1.35 0.90 -0.10; Al(s) 1.88 -1.25 0.36; Al(s) -4.48 0.48 0.14; Al(s) 5.13 -3.50 0.11; Al(s) 2.43 -4.17 0.09; Al(s) 4.79 -0.77 0.05"}}, "notes": ["Whatever has over nine atoms other than H is in a wider cell than the rest. Each energy is taken against its own cell's clean slab.", "Past the top further bonds part, to give Al(CH3)Cl2* + Ni(CH3)Cl* + tmeda*, so the path doesn't end at the equation's products, and any backward rate follows only from detailed balance."], "run_times": ["a search for a fragment's poses with the learned potential PET-MAD (170 atoms): 2,505 s on 16 vCPUs (Intel Xeon).", "a search for a step's saddles with the learned potential PET-MAD, 2 runs (181 atoms): 7,410 to 9,383 s each on 16 vCPUs (AMD EPYC).", "rev-vdW-DF2 search for a saddle and its ends in our DFT code, with the learned potential PET-MAD choosing the steps, 2 runs (181 atoms): 3,725 to 19,191 s each on 16 vCPUs (Intel Xeon).", "rev-vdW-DF2 relaxation of a slab in our DFT code (144 atoms): 128 s on 16 vCPUs (Intel Xeon).", "rev-vdW-DF2 single point on a slab in our DFT code, with a search for lower electronic states, 2 runs (144 atoms): 99 to 707 s each on 16 vCPUs (AMD EPYC, Intel Xeon).", "r²SCAN+rVV10 single point on a slab in our DFT code, with a search for lower electronic states, 2 runs (144 to 181 atoms): 380 to 908 s each on 16 vCPUs (Intel Xeon).", "optB88-vdW single point on a slab in our DFT code, with a search for lower electronic states, 2 runs (144 to 181 atoms): 102 to 182 s each on 16 vCPUs (AMD EPYC, Intel Xeon).", "RPBE single point on a slab in our DFT code, with a search for lower electronic states, 2 runs (144 to 181 atoms): 76 to 173 s each on 16 vCPUs (AMD EPYC).", "searches for saddles and their ends with a learned potential, and not DFT (181 atoms): 49 s on one shared H100.", "rev-vdW-DF2 relaxation of a held top in our DFT code, with the learned potential PET-MAD choosing the steps (181 atoms): 529 s on 16 vCPUs (Intel Xeon).", "a run of our DFT code that needed more memory (181 atoms): 944 s on 16 vCPUs (Intel Xeon).", "rev-vdW-DF2 single point on a slab in our DFT code, with a search for lower electronic states (181 atoms): 266 s on 32 vCPUs (AMD EPYC).", "rev-vdW-DF2 force constants of an adsorbate by finite differences in our DFT code, 7 runs (181 atoms): 1,264 to 2,423 s each on 16 vCPUs (AMD EPYC)."]}